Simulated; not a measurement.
{"formula": "NaLaMgWO6", "space_group": "C2/m", "property": "lattice thermal conductivity", "of": {"temperature_K": 300}, "method": {"name": "harmonic phonons by finite displacements in r²SCAN", "program": "Our DFT code for the forces and phonopy 4.13 for the interpolation, with our own scripts for the force constants and sums", "known_error": "In our tests of r²SCAN, 11 of 136 crystals with a measured structure had an imaginary mode, and in 7 crystals whose lowest mode was at 20i to 73i cm⁻¹, VASP's lay within 9 cm⁻¹ of it."}, "notes": ["The values leave out spin–orbit coupling.", "The remaining notes are on the crystal's structure and ground state.", "In a wide-gap oxide of Ti, V, Nb, Ta, Mo or W, the gap in r²SCAN is typically 0 to 15% below the measured edge of absorption, by our tests."], "structure": {"cell": {"a": 7.768, "b": 7.857, "c": 7.874, "beta": 90.13}, "sites": [["Na", "4g", 0, 0.248, 0], ["La", "4h", 0, 0.2469, 0.5], ["Mg", "4i", 0.252, 0, 0.7547], ["W", "4i", 0.2486, 0, 0.2331], ["O", "4i", 0.0101, 0, 0.2062], ["O", "4i", 0.1969, 0, 0.4941], ["O", "4i", 0.3027, 0, 0.009], ["O", "4i", 0.4902, 0, 0.3083], ["O", "8j", 0.2517, 0.2406, 0.2671]], "relaxed_in": "r²SCAN", "starting_structure": "a measured one from the Crystallography Open Database"}, "values": {"conductivity_W_per_m_K": null}, "ground_state": {"method": "r²SCAN", "program": "our DFT code", "energy_above_hull_meV_per_atom": 0, "magnetic_order": "none"}, "notes_on_the_results": {"notes": ["No conductivity was calculated, since the Boltzmann equation needs every phonon to be real.", "There are imaginary modes at 3 of the 6 wavevectors that were calculated. The lowest calculated mode is 53i cm⁻¹ at Γ. It has 93% of its kinetic energy on O. O moves furthest. So the crystal would distort at 0 K, unless zero-point motion prevents it. Heat can make such a structure stable, which harmonic phonons can't show. The interpolation between the waves goes down to 73i cm⁻¹, which may be its own error."]}, "run_times": {"this_property": ["Our DFT code, r²SCAN single point, 39 runs (20 atoms, 32 k-points): 16 to 22 s each on 4 vCPUs (AMD EPYC), summing to 13 min.", "Our DFT code, r²SCAN single point, 115 runs (40 atoms, 16 k-points): 10 to 18 s each on 16 vCPUs (AMD EPYC), summing to 26 min.", "Our DFT code, r²SCAN DFPT permittivity and Born charges with their ground state (20 atoms, 32 k-points, further k-points of its own for the field's response): 18 s on 16 vCPUs (AMD EPYC).", "phonopy, phonon spectrum and thermal properties from given force constants (20 atoms): 7 s on 4 vCPUs (AMD EPYC).", "phonopy, phonon density of states from given force constants (20 atoms): 4 s on 4 vCPUs (AMD EPYC).", "Together these used 7.9 vCPU-hours."]}}